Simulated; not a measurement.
{"formula": "K2YPuTe4", "space_group": "P2/m", "property": "electric field gradients and quadrupole couplings", "method": {"name": "r²SCAN+rVV10", "program": "dft", "known_error": "In our tests on 74 crystals, none a known magnet or with a U, 83 quadrupole couplings lay typically 10% from the measured ones, but small ones can be far off, and in four salts with nearly degenerate d orbitals Fe's Mössbauer splittings were mostly 1.6 to 3 times too large."}, "notes": ["The gradients are for atoms at rest. Vzz is the tensor's principal value of largest size. A coupling is the size of eQVzz/h, for the isotope's tabulated quadrupole moment Q (Stone, IAEA, INDC(NDS)-0833, 2021). A site's number counts its element's sites in the structure's order.", "Spin–orbit coupling is left out, which can move the gradients at and beside Pu and Te. In our tests it moved some heavy elements' by next to nothing, and Bi's in Bi₂Se₃ by over half.", "The gradients are those of the magnetic state, whose order, uneven filling of the orbitals or slight distortion can give a site a gradient or an asymmetry that the structure's symmetry forbids. Where it makes a site's atoms differ, the largest is given. An NQR line leaves out the hyperfine field of that order, which would split it.", "The remaining notes are on the crystal's structure and ground state.", "A partly filled 5f shell has several states in r²SCAN, and a calculation can end in one that is up to 0.1 eV per atom above the lowest, with another gap and another ranking of the magnetic orders.", "With moments on an open 5f shell, the gap in r²SCAN+rVV10 was typically one to two thirds of HSE06's in our tests, both without spin–orbit coupling, which may narrow them.", "r²SCAN+rVV10 can choose the wrong magnetic order, or give one to a crystal that really has none."], "caution": "Some of these results are doubtful; see the notes after them.", "structure": {"cell": {"a": 7.811, "b": 4.544, "c": 8.479, "beta": 108.03}, "sites": [["K", "1a", 0, 0, 0], ["K", "1e", 0.5, 0.5, 0], ["Y", "1f", 0, 0.5, 0.5], ["Pu", "1g", 0.5, 0, 0.5], ["Te", "2m", 0.2333, 0, 0.7124], ["Te", "2n", 0.2577, 0.5, 0.2863]], "relaxed_in": "r²SCAN+rVV10", "starting_structure": "a calculated one from the Alexandria database"}, "values": {"sites": {"K1": {"Vzz_1e21_V_per_m2": -0.85, "asymmetry": 0.03, "Vzz_axis": "at 48° to its shortest bond (to Te)", "isotope": "39K", "quadrupole_coupling_size_MHz": 1.24, "highest_NQR_line_MHz": 0.62}, "K2": {"Vzz_1e21_V_per_m2": -0.74, "asymmetry": 0.08, "Vzz_axis": "at 48° to its shortest bond (to Te)", "isotope": "39K", "quadrupole_coupling_size_MHz": 1.08, "highest_NQR_line_MHz": 0.54}, "Y": {"Vzz_1e21_V_per_m2": 0.56, "asymmetry": 0.5}, "Pu": {"Vzz_1e21_V_per_m2": null}, "Te1": {"Vzz_1e21_V_per_m2": 1.69, "asymmetry": 0.96}, "Te2": {"Vzz_1e21_V_per_m2": -4.41, "asymmetry": 0.57}}}, "ground_state": {"method": "r²SCAN+rVV10", "program": "dft", "energy_above_hull_meV_per_atom": 0, "magnetic_order": "antiferromagnetic"}, "notes_on_the_results": {"notes": ["In 10²¹ V/m², Vzz comes out as +8.05 (asymmetry 0.20) at Pu. That isn't given as a value, since the f shell may be partly filled, and this calculation can't be relied on for which of its orbitals are filled.", "Where the asymmetry is near 1, Vzz's sign and axis say little.", "The remaining notes are on the crystal's structure and ground state.", "The ground state's moments on plutonium are the spins alone, without the orbital moments that spin–orbit coupling brings. The real moments on plutonium, and their order, may be quite different, or they may vanish."]}, "run_times": {"this_property": ["r²SCAN+rVV10 single point with electric field gradients (16 atoms, 64 k-points, spin-polarised): 97 s on 16 vCPUs (Intel Xeon)."]}}